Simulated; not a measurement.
{"film": "amorphous In–Ga–Zn oxide (In:Ga:Zn = 2:1:3)", "defect": "one H in an oxygen vacancy", "method": "Plane-wave PAW DFT in VASP 6.6.1, with the potentials In_d, Ga_d_GW, Zn, O and H, at 450 eV, in a periodic amorphous cell of about 72 metal atoms, made self-consistent at the one k-point (¼, ¼, ¼). Each run begins with a rough one in PBEsol, which in a charged cell gives a BRMIX warning, as it starts from neutral atoms. Every run is a single point at a structure that r²SCAN relaxed in our DFT code, in a cell that a learned potential had quenched. A defect's structure is a minimum from a search about one site. It needn't be the lowest there, nor its charge the stable one. The cell has one defect for about 100 O, and a uniform background cancels any charge. Its O are matched to the perfect film's by the least movement, which also names any vacant site, and a distance from the defect is from the nearest of that site and its H. r²SCAN and LAK are meta-GGAs, and HSE06 is a screened hybrid. A shift is a core electron's binding energy, as XPS sees it, less its element's mean in the perfect cell. An initial-state shift has no hole, and is that of the depth of r²SCAN's 1s level, for the metals too. A shift with the hole comes from the cost in total energy of taking an electron from one atom's O 1s, In 3d, Ga 2p or Zn 2p shell and out of the cell, while the valence electrons relax, without spin, and the atoms and the other core electrons are held. That cost less the 1s level's depth is set against its mean over eight O, or two atoms of that metal, drawn at random from the perfect cell, and the difference is added to the initial-state shift. A defect's cell is aligned with the perfect one on the levels of the half of the atoms that lie furthest from the defect. The atoms described are any hydroxyl's O, the nearest metal to any H on metal and, where electrons are trapped, the nearby metal or pair of metals whose spheres gain most s electrons in r²SCAN. Beside an H, those must also match the metals that hold the electrons in our DFT code. If that leaves no O or no metal, the most changed one is added, which is that within 4 Å whose 1s level the defect moves most, up or down. In, Ga and Zn count as bonded to O within 2.65, 2.35 and 2.5 Å, and to H within 2.45, 2.2 and 2.25, and H to O within 1.3.", "film's_making": "The film is modelled by 7 cubic, periodic and stoichiometric cells of 162 atoms, with no surface and no hydrogen of their own. A learned potential cooled each from a melt, at 10 K/ps from 1,900 to 700 K, at no pressure. 3 more of this film's cells were dropped for beginning to crystallise. r²SCAN relaxed the cells to zero pressure, though a cube keeps a shear stress of about 1 GPa, and aged them: it put a vacancy (neutral, and +2) or a proton at each O, or a hydride beside each metal atom, relaxed, undid that and relaxed again, and kept any form that was over 0.04 eV lower with no O–O or metal–metal bond. A wider search can still find lower ones. A sputtered or ALD film isn't made so, and its structure may differ.", "known_errors": "An initial-state shift can have the wrong sign beside a defect: in our first 450 or so defects, r²SCAN's hole added 0.4 to 1.0 eV at a hydroxyl, and took 0.3 to 1.0 eV from a metal with trapped electrons, 0.2 ± 0.1 from a hydride's metal and 0.1 ± 0.2 from an O beside a vacancy. Beside a charged defect that was alone, with no free carriers, the shifts would be roughly 0.2 eV higher for each positive charge and lower for each negative one, which can be 100% of them, and that isn't added. The few drawn atoms leave the zero of the shifts with a hole unsure by about 0.04 eV, or 8% of a shift of 0.5 eV. In five defects' cells, a cutoff of 600 eV or four k-points moved r²SCAN's shifts by at most 0.01 eV, or 2% of their mean size. Between gases, such shifts were within about 5% of those of PySCF with all electrons, though each metal had only two or three gases. No larger cell was tried, and no second code has repeated a film.", "lab_check": "Against hydroxyls' measured O 1s shifts in eight crystalline hydroxides and oxyhydroxides, r²SCAN's were 14% (0.16 eV) off on average, mostly too small, which passes our bar of 25%. LAK's and HSE06's were 12% off. In amorphous InGaZnO₄, ZnGa₂O₄ and ZnAl₂O₄, seven separations of O 1s from a metal's line, less the same in that metal's own oxide, were 92% (0.23 eV) off in r²SCAN, which misses that bar, though the sources themselves scatter by 0.1 to 0.3 eV. The shifts of metal–metal bonds in GaSe and InSe had the right sign and were 33% too small, but are too few for a test. No shift at a vacancy or a hydride was checked.", "series": "XPS shifts: single H atoms in oxygen vacancies in amorphous In–Ga–Zn oxide (In:Ga:Zn = 2:1:3)", "cell": {"name": "cell 6, site 136, from a later search", "atoms_with_no_defect": "In24 Ga12 Zn36 O90", "side_Å": 12.56, "film's_density_g/cm³": 6.06}, "charge": "−1", "hydrogen_is": "H on metal", "metals_about_the_vacant_site_in_the_perfect_film": "InZn3", "atoms_within_4_Å_of_the_defect_or_described_below,_by_their_numbers_in_this_cell,_xyz_in_Å": "the vacant site: 1.35 0.76 -0.93; H 161: 0.00 0.00 0.00; In 14: 2.56 1.02 0.01; Zn 48: 0.35 -1.15 -1.14; Zn 45: -1.66 0.26 -0.07; Zn 64: 0.31 2.44 -0.98; Zn 67: 1.83 1.06 -2.85; O 143: 1.22 -0.27 2.16; O 90: -1.72 -1.51 -1.23; O 155: -1.39 2.21 -0.07; O 132: 0.46 -0.43 -3.13; O 96: 0.19 -2.62 0.42; Ga 30: 0.47 -1.99 2.13; O 107: 3.42 -0.94 0.32; O 154: 1.64 2.39 1.51; O 83: 3.70 0.14 -2.71; Zn 37: 3.42 -1.50 -1.55; O 109: -0.24 2.73 -2.91; O 122: -2.96 0.15 1.37; O 148: 1.73 -2.39 -1.80; O 82: 2.84 2.80 -3.05; Ga 33: 0.91 1.37 2.91; O 127: 4.57 1.92 -0.20; O 144: 0.83 4.33 -0.72; Zn 51: -1.14 3.08 1.68; O 99: -0.85 1.81 3.15; In 1: -1.77 -3.35 -0.23; O 74: -2.23 0.68 -3.05; In 22: 4.69 2.14 -2.28; In 0: -0.59 1.14 -4.38; O 77: -1.08 -2.52 2.90", "about_this_form": ["In r²SCAN this form's highest filled level lies over the conduction edge or within 0.3 eV of it, so in a larger cell the band may take its electrons.", "Its H is bonded as at charge +1, and metals nearby trap the two further electrons. Except in Ga-rich films with no In, such forms nearly always lie over their site's form at +1 in HSE06, even with the Fermi level at the conduction edge."], "atoms": [{"line": "O 1s of atom 74", "is": "the most changed O within 4 Å", "neighbours_(and_how_many_O_each_metal_has)": "In at 2.06 Å (6 O), In at 2.09 Å (6 O), In at 2.16 Å (6 O)", "from_the_defect_Å": 3.84, "in_the_perfect_film": "In at 2.09 Å (6 O), In at 2.13 Å (6 O), In at 2.28 Å (6 O), Zn at 2.32 Å (4 O)", "moved_from_there_Å": 0.22, "initial-state_shift_in_r²SCAN_eV": -0.85, "of_which_the_change_from_the_perfect_film_eV": -0.36, "shift_with_the_hole_eV": {"r²SCAN": -0.96, "LAK": -0.96, "HSE06": -0.97}}, {"line": "Zn 2p of atom 48", "is": "the nearest metal to an H on metal", "neighbours": "O at 1.97, 2.10, 2.12 and 2.14 Å; H at 1.65 Å; nearest metal Zn at 2.67 Å", "from_the_defect_Å": 1.65, "in_the_perfect_film": "O at 2.00, 2.00, 2.06, 2.12 and 2.17 Å; nearest metal Zn at 2.95 Å", "moved_from_there_Å": 0.21, "initial-state_shift_in_r²SCAN_eV": 0.24, "of_which_the_change_from_the_perfect_film_eV": 0.46, "shift_with_the_hole_eV": {"r²SCAN": -0.12, "LAK": -0.18, "HSE06": -0.17}}, {"line": "In 3d of atom 14", "is": "a metal with a share of the trapped electrons", "neighbours": "O at 2.17, 2.21 and 2.23 Å; nearest metal Zn at 2.85 Å", "from_the_defect_Å": 1.56, "in_the_perfect_film": "O at 2.08, 2.13, 2.14, 2.17, 2.31 and 2.50 Å; nearest metal Ga at 3.13 Å", "moved_from_there_Å": 0.65, "s_electrons_gained_in_r²SCAN": 0.2, "initial-state_shift_in_r²SCAN_eV": 0.43, "of_which_the_change_from_the_perfect_film_eV": 0.34, "shift_with_the_hole_eV": {"r²SCAN": -0.16, "LAK": -0.15, "HSE06": -0.2}}], "other_atoms_within_4_Å": {"columns": "the atom (and its neighbours), its distance from the defect in Å, its initial-state shift in r²SCAN, and the change in that from the perfect film, in eV", "rows": ["Zn 45 (3 O and 1 H, was 4 O) 1.68 0.47 0.00", "Zn 64 (3 O, was 4 O) 1.98 0.29 0.71", "Zn 67 (4 O, was 5 O) 2.00 0.57 0.61", "O 143 (InGa2, was In2Ga2) 2.50 0.35 -0.31", "O 90 (In2Zn2) 2.60 -0.17 -0.33", "O 155 (Zn4) 2.61 -0.16 -0.01", "O 132 (In3Zn2) 2.65 -0.19 0.21", "O 96 (InGaZn2) 2.65 -0.07 -0.18", "Ga 30 (4 O) 2.96 -0.21 -0.07", "O 107 (In2Zn2, was InZn2) 2.96 -0.18 0.06", "O 154 (InGa2) 2.96 0.14 -0.13", "O 83 (InGaZn2) 3.01 0.47 0.02", "Zn 37 (4 O) 3.13 -0.10 0.22", "O 109 (InZn3) 3.21 -0.18 0.11", "O 122 (InZn3) 3.27 0.08 0.17", "O 148 (InZn3) 3.28 -0.45 0.15", "O 82 (In2Zn2) 3.30 -0.34 0.01", "Ga 33 (4 O) 3.34 -0.04 -0.16", "O 127 (In2Zn2) 3.49 0.10 -0.26", "O 144 (InGaZn2) 3.62 -0.74 -0.06", "Zn 51 (4 O) 3.69 0.08 -0.05", "O 99 (Ga2Zn) 3.74 0.24 -0.10", "In 1 (5 O) 3.80 -0.08 -0.19", "In 22 (5 O) 3.85 0.19 -0.03", "In 0 (6 O) 3.98 -0.37 -0.19", "O 77 (InGa2) 3.99 0.04 -0.02"]}, "initial-state_shifts_in_r²SCAN_of_the_cell's_89_O": {"mean_change_from_the_perfect_film_of_the_17_within_4_Å_eV": -0.06, "greatest_eV": {"here": 0.8, "at_the_same_sites_in_the_perfect_film": 0.96}, "number_over_+0.8_eV": {"here": 0, "at_the_same_sites_in_the_perfect_film": 1}}, "rough_addition_to_the_shifts_beside_the_defect_if_it_were_alone,_with_no_background_or_free_carriers,_as_a_point_charge_in_the_film's_calculated_static_permittivity_eV": -0.19, "mean_seconds_for_one_hole_on_16_vCPUs,_with_the_last_two_starting_from_r²SCAN's_orbitals": {"the start in PBEsol": 247, "r²SCAN": 409, "LAK": 429, "HSE06": 2275}, "run_times": ["r²SCAN ground state, with core levels and field gradients, in VASP, 2 runs (162 atoms): 612 to 774 s each on 16 vCPUs (AMD EPYC, Intel Xeon).", "single points with a core hole in r²SCAN, then LAK, then HSE06, in VASP, 3 runs (162 atoms): 2,386 to 4,771 s each on 16 vCPUs (AMD EPYC, Intel Xeon).", "LAK ground state, with core levels and field gradients, in VASP (162 atoms): 822 s on 16 vCPUs (AMD EPYC).", "HSE06 ground state, with core levels and field gradients, in VASP (162 atoms): 3,430 s on 16 vCPUs (Intel Xeon)."]}